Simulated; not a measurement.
{"formula": "Y3RhGa3Si2", "space_group": "P-62m", "property": "orbital make-up of the electronic states", "method": {"name": "r²SCAN, with Löwdin's projections of the states", "program": "our DFT code", "known_error": "In our tests on 61 crystals, our DFT code and VASP agreed within 0.05 eV on a centre and 1 point on a share nine times in ten, but another choice of orbitals often changes a share by 10 to 60% of itself, and typically moves a centre by 0.1 eV, or by 0.3 for an early metal's d and 0.7 for a metal's p."}, "notes": ["Our DFT code projects the states on free atoms' orbitals, made orthogonal by Löwdin's method, and our own script averages over energy, so counts and shares are approximate.", "A shell's centre is the mean energy of the middle 80% of its filled states, over all its element's atoms, and its marks are the means around their 10% and 90% points. Its count includes its share of the bonds, so a formally empty shell has one too.", "Energies are from the Fermi level, and states are counted down to −12 eV, or −17 for Y 4d, Ga 4s, Ga 4p and Si 3p. A shell may have gaps between its marks, so its centre is a mean and needn't be a level. Weight in a distant band can pull a mark far out, and the centre too.", "Densities of states are of both spins, and are converged to about 5%, except beside narrow peaks and in dips. Those at the Fermi level are averaged over about 0.1 eV, so beside a steep edge they take in its tail.", "The rest of the states lies in shells that aren't named, such as most elements' outer s, or in no orbital, as between the atoms. Most metals' empty p shells aren't projected on, so their neighbours' counts and shares take in part of that weight.", "The d shell of Y is wide enough to take in part of the neighbours' states, so its weight in the filled states and at the Fermi level can be too high."], "structure": {"cell": {"a": 6.867, "c": 4.202}, "sites": [["Y", "3f", 0.4132, 0, 0], ["Rh", "1a", 0, 0, 0], ["Ga", "3g", 0.7633, 0, 0.5], ["Si", "2d", "1/3", "2/3", 0.5]], "relaxed_in": "r²SCAN", "starting_structure": "a calculated one from the Alexandria database"}, "values": {"filled_shells": {"Y 4d": {"electrons_per_atom": 2.2, "centre_eV": -2.84, "lower_mark_eV": -7.5, "upper_mark_eV": -0.6}, "Rh 4d": {"electrons_per_atom": 8.3, "centre_eV": -2.9, "lower_mark_eV": -4.3, "upper_mark_eV": -1.7}, "Ga 4s": {"electrons_per_atom": 1.0, "centre_eV": -7.19, "lower_mark_eV": -9.8, "upper_mark_eV": -2.9}, "Ga 4p": {"electrons_per_atom": 2.2, "centre_eV": -3.62, "lower_mark_eV": -8.2, "upper_mark_eV": -1.0}, "Si 3p": {"electrons_per_atom": 2.9, "centre_eV": -3.08, "lower_mark_eV": -6.5, "upper_mark_eV": -1.5}}, "states_at_the_fermi_level_per_eV_per_atom": 0.22, "mean_states_per_eV_per_atom_in_ranges_from_the_fermi_level": {"−1.5 to 0 eV": 0.36, "−0.3 to 0 eV": 0.21, "0 to 0.3 eV": 0.3, "0 to 1.5 eV": 0.5}, "shares_at_the_fermi_level_percent": {"Y 4d": 57, "Ga 4p": 19, "Rh 4d": 10, "Si 3p": 7, "Ga 4s": 1, "the rest": 6}, "states_at_the_fermi_level_per_eV_per_atom_of_its_element": {"Y 4d": 0.38, "Rh 4d": 0.19, "Ga 4s": 0.009, "Ga 4p": 0.12, "Si 3p": 0.071}}, "ground_state": {"method": "r²SCAN", "program": "our DFT code", "energy_above_hull_meV_per_atom": 66, "magnetic_order": "none"}, "notes_on_the_results": {"notes": ["Within 1.5 eV of the Fermi level the density of states, per eV and atom and averaged over about 0.1 eV, is highest (1.01) at +1.45 eV. Within 1.5 eV of the Fermi level it is lowest (0.21) at −0.15 eV."]}, "run_times": {"this_property": ["Our DFT code, r²SCAN single point with density of states (9 atoms, 324 k-points, 1,936-point k-mesh for the density of states): 16 s on 16 vCPUs (AMD EPYC)."]}}